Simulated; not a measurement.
{"formula": "C4H7N8NaO3", "space_group": "P-1", "property": "electronic permittivity and Born charges", "method": {"name": "HSE06 perturbation theory, with the ions held, on the structure from r²SCAN+rVV10", "program": "dft", "known_error": "In our tests of HSE06 on 19 crystals without moments, the electronic permittivity was typically 2% from the measured one, and at worst 35% too low, but no tested crystal was molecular or hydrogen-bonded."}, "notes": ["The indices and the reflectance, at normal incidence, hold well below the gap and above the vibrations, and the polarisability is by Clausius and Mossotti's relation. A single permittivity is a mean over directions, and the single index and the reflectance follow from the mean electronic permittivity. The principal indices are listed lowest first, and the birefringence is their spread.", "Tensors have x along a and y in the plane of a and b, and a Born tensor is that of the atom at its site's listed position, with a row for each direction of the field. An element's sites are numbered in the structure's order.", "The structure's stability wasn't tested in HSE06.", "The remaining notes are on the crystal's structure and ground state.", "The gap in r²SCAN+rVV10 is typically 20 to 30% too narrow, by our tests."], "caution": "Some of these results are doubtful; see the notes after them.", "structure": {"cell": {"a": 6.288, "b": 7.208, "c": 10.419, "alpha": 109.17, "beta": 101.6, "gamma": 94.66}, "sites": [["Na", "2i", 0.0627, 0.1878, 0.438], ["C", "2i", 0.1807, 0.7347, 0.8356], ["C", "2i", 0.1904, 0.9535, 0.8798], ["C", "2i", 0.2152, 0.6046, 0.9089], ["C", "2i", 0.2837, 0.6306, 0.055], ["O", "2i", 0.1288, 0.0288, 0.7886], ["O", "2i", 0.2497, 0.9505, 0.5161], ["O", "2i", 0.3859, 0.2798, 0.3811], ["N", "2i", 0.1106, 0.4353, 0.681], ["N", "2i", 0.1176, 0.6225, 0.6969], ["N", "2i", 0.168, 0.4224, 0.8081], ["N", "2i", 0.2625, 0.0605, 0.0144], ["N", "2i", 0.2888, 0.4797, 0.1035], ["N", "2i", 0.3512, 0.805, 0.1599], ["N", "2i", 0.3607, 0.5642, 0.241], ["N", "2i", 0.398, 0.759, 0.2747], ["H", "2i", 0.1654, 0.2811, 0.8162], ["H", "2i", 0.2648, 0.2114, 0.0447], ["H", "2i", 0.3096, 0.892, 0.4347], ["H", "2i", 0.3091, -0.0032, 0.0881], ["H", "2i", 0.3938, 0.391, 0.3472], ["H", "2i", 0.3689, 0.0471, 0.5878], ["H", "2i", 0.5355, 0.2569, 0.4044]], "relaxed_in": "r²SCAN+rVV10", "starting_structure": "a measured one from the Crystallography Open Database"}, "values": {"electronic_permittivity": 2.61, "refractive_index": 1.61, "principal_refractive_indices": [1.418, 1.68, 1.727], "birefringence": 0.309, "reflectance_below_the_gap": 0.055, "electronic_polarisability_Å3_per_formula_unit": 17.9, "electronic_permittivity_tensor": [[2.02, -0.06, 0.07], [-0.06, 2.93, -0.07], [0.07, -0.07, 2.86]], "born_charges_e": [{"site": "Na", "mean": 1.22, "tensor": [[1.09, 0, 0.06], [-0.02, 1.06, -0.09], [0.03, -0.02, 1.52]]}, {"site": "C1", "mean": -0.25, "tensor": [[0.02, 0.08, -0.01], [0.05, -0.65, -0.24], [-0.02, 0.17, -0.12]]}, {"site": "C2", "mean": 1.63, "tensor": [[0.51, -0.26, 0.22], [-0.31, 2.54, -0.09], [0.24, -0.35, 1.85]]}, {"site": "C3", "mean": 0.35, "tensor": [[0.23, -0.05, 0.01], [-0.04, 0.54, -0.02], [0.03, -0.26, 0.28]]}, {"site": "C4", "mean": 0.26, "tensor": [[0.22, 0, 0.03], [0, 0.33, -0.15], [-0.01, -0.17, 0.23]]}, {"site": "O1", "mean": -1.42, "tensor": [[-0.65, 0.23, -0.15], [0.21, -2.34, 0.48], [-0.18, 0.62, -1.26]]}, {"site": "O2", "mean": -1.22, "tensor": [[-0.88, 0.04, -0.05], [0.03, -1.03, -0.14], [0.03, -0.23, -1.75]]}, {"site": "O3", "mean": -1.02, "tensor": [[-0.72, 0.11, -0.02], [0.1, -1.17, 0.21], [0.01, 0.27, -1.19]]}, {"site": "N1", "mean": -0.36, "tensor": [[-0.22, -0.01, 0.02], [-0.01, -0.39, -0.36], [0.02, -0.44, -0.48]]}, {"site": "N2", "mean": -0.26, "tensor": [[-0.32, 0.02, -0.02], [0.03, -0.21, 0.44], [0, 0.33, -0.25]]}, {"site": "N3", "mean": -0.48, "tensor": [[-0.15, 0.09, 0.01], [0.08, -1.31, 0.06], [0, 0.14, 0.02]]}, {"site": "N4", "mean": -1.17, "tensor": [[-0.69, 0.02, -0.08], [0.08, -1.53, -0.19], [-0.09, -0.26, -1.3]]}, {"site": "N5", "mean": -0.53, "tensor": [[-0.27, 0.03, -0.01], [0.02, -0.77, -0.56], [0, -0.16, -0.55]]}, {"site": "N6", "mean": -0.38, "tensor": [[-0.23, 0.02, 0.01], [0.05, -0.8, 0.37], [-0.02, 0.01, -0.12]]}, {"site": "N7", "mean": -0.28, "tensor": [[-0.23, 0.04, -0.01], [0.07, -0.34, 0.68], [-0.02, 0.42, -0.27]]}, {"site": "N8", "mean": -0.45, "tensor": [[-0.37, -0.04, -0.01], [-0.08, -0.2, -0.36], [0.05, -0.12, -0.79]]}, {"site": "H1", "mean": 0.8, "tensor": [[0.4, -0.09, -0.01], [-0.04, 1.8, 0.01], [0, -0.02, 0.18]]}, {"site": "H2", "mean": 0.64, "tensor": [[0.37, -0.05, -0.05], [-0.08, 1.31, 0.4], [-0.05, 0.35, 0.22]]}, {"site": "H3", "mean": 0.67, "tensor": [[0.42, -0.07, -0.22], [-0.1, 0.38, 0.15], [-0.43, 0.21, 1.21]]}, {"site": "H4", "mean": 0.55, "tensor": [[0.39, -0.06, 0.04], [-0.08, 0.84, -0.41], [0.07, -0.33, 0.42]]}, {"site": "H5", "mean": 0.62, "tensor": [[0.31, -0.08, 0.03], [-0.07, 0.91, -0.34], [0.03, -0.43, 0.63]]}, {"site": "H6", "mean": 0.64, "tensor": [[0.44, 0.13, 0.22], [0.17, 0.54, 0.23], [0.33, 0.35, 0.95]]}, {"site": "H7", "mean": 0.46, "tensor": [[0.33, -0.09, 0.01], [-0.08, 0.48, -0.07], [-0.02, -0.08, 0.55]]}]}, "ground_state": {"method": "r²SCAN+rVV10", "program": "dft", "energy_above_hull_meV_per_atom": 183, "magnetic_order": "none"}, "notes_on_the_results": {"notes": ["Those differ slightly, which adds to the error of any difference between the runs, and can by itself fail a check.", "The field's first k-mesh was too coarse, so HSE06's response is from a finer one.", "The remaining notes are on the crystal's structure and ground state.", "The crystal's relaxation moved far from the starting structure.", "Its volume ends 9% smaller and its cell's a ends 7% shorter than in the measured structure from which it began. The calculation leaves out thermal and zero-point expansion."]}, "run_times": {"this_property": ["HSE06 single point (46 atoms, 8 k-points): 27 s on 16 vCPUs (Intel Xeon).", "HSE06 DFPT permittivity and Born charges with their ground state (46 atoms, 8 k-points): 34 min on 16 vCPUs (Intel Xeon).", "r²SCAN DFPT permittivity and Born charges with their ground state (46 atoms, 8 k-points): 97 s on 16 vCPUs (Intel Xeon).", "r²SCAN DFPT permittivity and Born charges with their ground state (46 atoms, 24 k-points, further k-points of its own for the field's response): 32 s on 16 vCPUs (Intel Xeon).", "HSE06 DFPT permittivity and Born charges with their ground state (46 atoms, 30 k-points, further k-points of its own for the field's response): 3.5 min on 32 vCPUs (Intel Xeon).", "Together these used 12 vCPU-hours."]}}